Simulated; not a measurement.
{"formula": "Mg2SeS", "space_group": "P3m1", "property": "Bader charges", "method": {"name": "r²SCAN, with Bader's analysis of the density", "program": "our DFT code", "known_error": "In our tests on over 100 crystals, our DFT code's and VASP's mean charges of an element differed by 0.01 e in the median, and by about 0.3 e at most, in perchlorates, where our DFT code's match a calculation with all the electrons."}, "notes": ["A Bader charge is not an oxidation state: in a salt it's usually smaller, and in an alloy it also counts how the atoms share the space.", "Our own script averages the atoms' charges, and gives any maximum of the density on a bond between two like atoms of a non-metal or metalloid to those atoms.", "The remaining notes are on the crystal's structure and ground state.", "The gap in r²SCAN is typically 20 to 30% too narrow, by our tests."], "structure": {"cell": {"a": 4.123, "c": 6.64}, "sites": [["Mg", "1a", 0, 0, 0], ["Mg", "1b", "1/3", "2/3", 0.4769], ["Se", "1a", 0, 0, 0.6111], ["S", "1b", "1/3", "2/3", 0.1073]], "relaxed_in": "r²SCAN", "starting_structure": "a calculated one from the Open Quantum Materials Database"}, "values": {"mean_charges_e": {"Mg": 1.67, "Se": -1.65, "S": -1.69}, "mean_basin_volumes_Å3": {"Mg": 6.6, "Se": 44.0, "S": 40.6}}, "ground_state": {"method": "r²SCAN", "program": "our DFT code", "energy_above_hull_meV_per_atom": 21, "magnetic_order": "none"}, "run_times": {"this_property": ["Our DFT code, r²SCAN single point with Bader charges (4 atoms, 450 k-points): 6 s on 4 vCPUs (AMD EPYC)."]}}